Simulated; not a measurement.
{"formula": "CaI2", "space_group": "P-3m1", "property": "an insulator's gap by GW with its levels iterated, and r²SCAN's screening held", "method": {"name": "evGW₀, starting from the crystal as relaxed in r²SCAN+rVV10", "program": "VASP 6.6.1; our DFT code", "as_run": ["evGW₀, by VASP on top of our DFT code's G₀W₀, on the structure that r²SCAN+rVV10 relaxed in our DFT code, without spin–orbit coupling or phonons. The levels in G are iterated, while the orbitals and the screening stay r²SCAN's."], "by_quantity": ["band gap, least direct gap: evGW₀"], "in_general": "The quasiparticle levels are put back into the Green's function until they reproduce themselves, while the orbitals and the screening stay r²SCAN's. That suits s and p semiconductors, and fails where r²SCAN's bands are poor. Spin–orbit coupling and phonons are left out. On nine simple solids it missed measured gaps, with phonons' effect removed, by 0.1 eV on average and 0.4 at worst. Our DFT code calculates the first step and VASP the further cycles. Our own scripts extrapolate the first step in plane waves and k-points, add the cycles' change, and interpolate onto denser bands."}, "notes": ["evGW₀, by VASP on top of our DFT code's G₀W₀, on the structure that r²SCAN+rVV10 relaxed in our DFT code, without spin–orbit coupling or phonons. The levels in G are iterated, while the orbitals and the screening stay r²SCAN's.", "Spin–orbit coupling on I can narrow the gap by tenths of an eV or more where its p or d states form a band edge, above all a degenerate one."], "values": {"band_gap_by_evGW₀_in_eV": 6.47, "least_direct_gap_by_evGW₀_in_eV": 7.02}, "structure": {"cell": {"a": 4.468, "c": 6.973}, "sites": [["Ca", "1a", 0, 0, 0], ["I", "2d", "1/3", "2/3", 0.2541]], "relaxed_in": "r²SCAN+rVV10", "starting_structure": "a calculated one from the Materials Project"}, "notes_on_the_results": {"notes": ["Band gap by evGW₀: 6.47 eV, indirect, from Γ to M. The least direct gap is 7.02 eV, at Γ.", "Between the two edge states r²SCAN gives a gap of 3.94 eV, one step of GW from it gives 6.08 and evGW₀ gives 6.47.", "One step keeps only the share Z of the correction, 0.81 at the top and 0.82 at the bottom, and iterating the levels restores part of the rest.", "Convergence: the first step is our DFT code's, extrapolated in its k-mesh and basis, with a remainder that is fitted to higher cutoffs in small cells. What the cycles add to it is VASP's, on 32 k-points with the screening cut off at 100 eV. The numerical error is about ±0.08 eV, its largest part from the first step's extrapolations."], "on_the_method": {"caveats": ["The numerical error is about ±0.08 eV, its largest part from the first step's extrapolations."], "uncertainty_of_the_calculation": {"band gap": "0.08 eV"}}}, "run_times": {"this_calculation": ["Our DFT code, G₀W₀@r²SCAN quasiparticle energies with their ground state, 6 runs (3 atoms): from 9 s (2×2×2 k-mesh, 296 bands, 100 eV screening cutoff) to 3.1 min (2×2×2 k-mesh, 1,170 bands, 260 eV screening cutoff) on 4 vCPUs, summing to 7.6 min.", "Our DFT code, r²SCAN+rVV10 single point with band energies (3 atoms, 100 k-points, bands at 9 k-points): 5 s on 4 vCPUs (Intel Xeon)."]}}